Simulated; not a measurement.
{"formula": "Sc4TeSe3", "space_group": "Pmmm", "property": "orbital make-up of the electronic states", "method": {"name": "r²SCAN, with Löwdin's projections of the states", "program": "our DFT code", "known_error": "In our tests on 61 crystals, our DFT code and VASP agreed within 0.05 eV on a centre and 1 point on a share nine times in ten, but another choice of orbitals often changes a share by 10 to 60% of itself, and typically moves a centre by 0.1 eV, or by 0.3 for an early metal's d and 0.7 for a metal's p."}, "notes": ["Our DFT code projects the states on free atoms' orbitals, made orthogonal by Löwdin's method, and our own script averages over energy, so counts and shares are approximate.", "A shell's centre is the mean energy of the middle 80% of its filled states, over all its element's atoms, and its marks are the means around their 10% and 90% points. Its count includes its share of the bonds, so a formally empty shell has one too.", "Energies are from the Fermi level, and states are counted down to −17 eV. A shell may have gaps between its marks, so its centre is a mean and needn't be a level. Weight in a distant band can pull a mark far out, and the centre too.", "Densities of states are of both spins, and are converged to about 5%, except beside narrow peaks and in dips. Those at the Fermi level are averaged over about 0.1 eV, so beside a steep edge they take in its tail.", "The rest of the states lies in shells that aren't named, such as most elements' outer s, or in no orbital, as between the atoms. Most metals' empty p shells aren't projected on, so their neighbours' counts and shares take in part of that weight.", "The d shell of Sc is wide enough to take in part of the neighbours' states, so its weight in the filled states and at the Fermi level can be too high.", "These states are calculated without spin–orbit coupling, which would split Se 4p and Te 5p."], "structure": {"cell": {"a": 3.934, "b": 5.59, "c": 7.893}, "sites": [["Sc", "1a", 0, 0, 0], ["Sc", "1c", 0, 0, 0.5], ["Sc", "2t", 0.5, 0.5, 0.277], ["Te", "1e", 0, 0.5, 0], ["Se", "1g", 0, 0.5, 0.5], ["Se", "2s", 0.5, 0, 0.2516]], "relaxed_in": "r²SCAN", "starting_structure": "a calculated one from the Alexandria database"}, "values": {"filled_shells": {"Sc 3d": {"electrons_per_atom": 2.0, "centre_eV": -3.09, "lower_mark_eV": null, "upper_mark_eV": -0.2}, "Te 5s": {"electrons_per_atom": 1.7, "centre_eV": -13.12, "lower_mark_eV": -13.3, "upper_mark_eV": -12.2}, "Te 5p": {"electrons_per_atom": 4.7, "centre_eV": -4.68, "lower_mark_eV": -6.4, "upper_mark_eV": -3.4}, "Se 4p": {"electrons_per_atom": 4.8, "centre_eV": -5.26, "lower_mark_eV": -6.6, "upper_mark_eV": -4.1}}, "states_at_the_fermi_level_per_eV_per_atom": 0.61, "mean_states_per_eV_per_atom_in_ranges_from_the_fermi_level": {"−1.5 to 0 eV": 0.32, "−0.3 to 0 eV": 0.58, "0 to 0.3 eV": 0.69, "0 to 1.5 eV": 1.48}, "shares_at_the_fermi_level_percent": {"Sc 3d": 87, "Se 4p": 4, "Te 5p": 1, "the rest": 7}, "states_at_the_fermi_level_per_eV_per_atom_of_its_element": {"Sc 3d": 1.07, "Te 5s": 0.006, "Te 5p": 0.064, "Se 4p": 0.064}}, "ground_state": {"method": "r²SCAN", "program": "our DFT code", "energy_above_hull_meV_per_atom": 82, "magnetic_order": "none"}, "notes_on_the_results": {"notes": ["Part of Sc 3d lies far down, among the s bands, which pull its lower mark down to −8.6 eV, so that isn't given as a value.", "Within 1.5 eV of the Fermi level the density of states, per eV and atom and averaged over about 0.1 eV, is highest (2.82) at the upper end of that range. Within 1.5 eV of the Fermi level it is lowest (0.092) at the lower end of that range."]}, "run_times": {"this_property": ["Our DFT code, r²SCAN single point with density of states (8 atoms, 315 k-points, 1,836-point k-mesh for the density of states): 22 s on 16 vCPUs (AMD EPYC)."]}}